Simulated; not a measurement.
{"formula": "TaNiPt4", "space_group": "Cmmm", "property": "relaxed structure and formation energy", "method": {"name": "r²SCAN", "program": "our DFT code", "known_error": "On alloys and other crystals with few anions or none in our tests, it missed measured formation enthalpies by 0.05 eV per atom and volumes by 1.5% on average. Its competing phases and elements may have used any of our builds. Put on one zero, their energies agreed within 0.13 meV per atom in nine of ten, but about one magnetic run in fifty ended in another state."}, "notes": ["A learned potential took the relaxation's first steps, and DFT finished it. No distortion of lower symmetry was looked for, except any that an order of spins or orbitals brings, so the crystal may be unstable against one.", "The values with spin–orbit coupling rest on a further run, with no atom moved. All the others leave it out. In our tests on six compounds, our DFT code and VASP differed by 0.01 eV per atom on average in the coupling's effect on the formation energy.", "The hull is built from a list of measured and predicted phases of these elements, in the same method. Most of those were relaxed by a learned potential and then loosely by DFT, which in a few left the potential's cell as it was.", "In our tests the cohesive energies of 22 transition metals missed by 0.4 eV per atom on average, and a compound carries its elements' errors in proportion.", "The states at the Fermi level are averaged over about 0.1 eV.", "A label such as Pt1 counts that element's sites, in the structure's order.", "The formation energy is relative to bcc Ta, ferromagnetic fcc Ni and fcc Pt.", "Our list of phases has no other structure of this formula, so none was compared."], "structure": {"cell": {"a": 3.883, "b": 11.737, "c": 3.901}, "sites": [["Ta", "2a", 0, 0, 0], ["Ni", "2c", 0.5, 0, 0.5], ["Pt", "4i", 0, 0.3453, 0], ["Pt", "4j", 0, 0.1607, 0.5]], "relaxed_in": "r²SCAN", "before_relaxation": {"source": "a guess, made by putting other elements into another crystal's structure, and relaxing or resizing it with learned potentials", "space_group": "Cmmm", "cell": {"a": 3.897, "b": 11.678, "c": 3.915}, "sites": [["Ta", "2a", 0, 0, 0], ["Ni", "2c", 0.5, 0, 0.5], ["Pt", "4i", 0, 0.3454, 0], ["Pt", "4j", 0, 0.1608, 0.5]]}}, "values": {"formation_energy_eV_per_atom": -0.56, "energy_above_hull_meV_per_atom": 0, "cohesive_energy_eV_per_atom": 6.45, "band_gap_eV": 0.0, "states_at_fermi_level_per_eV_per_atom": 0.68, "unenhanced_sommerfeld_coefficient_mJ_per_K2_per_mol_of_atoms": 1.61, "density_g_per_cm3": 19.05, "volume_Å3_per_atom": 14.82, "magnetic_order": "none", "formation_energy_with_spin_orbit_eV_per_atom": -0.545, "band_gap_with_spin_orbit_eV": 0.0, "states_at_fermi_level_with_spin_orbit_per_eV_per_atom": 0.67, "dimensions_of_bonding": 3, "is_polar": false, "nearest_neighbours_Å": {"Ni–Pt": 2.66, "Ta–Pt": 2.66}, "neighbours": {"Ta": "8 Pt (4 at 2.66 and 4 at 2.71 Å) and 4 Ni at 2.75 Å [cuboctahedron]", "Ni": "8 Pt (4 at 2.66 and 4 at 2.71 Å) and 4 Ta at 2.75 Å [cuboctahedron]", "Pt1": "2 Ta at 2.66 Å, 2 Ni at 2.66 Å and 8 Pt (4 at 2.75, 2 at 2.92 and 2 at 2.96 Å) [cuboctahedron]", "Pt2": "2 Ni at 2.71 Å, 2 Ta at 2.71 Å and 8 Pt (4 at 2.75, 2 at 2.86 and 2 at 2.92 Å) [cuboctahedron]"}, "shortest_distances_of_other_pairs_Å": {"Ta–Ta": 3.88, "Ni–Ni": 3.88}, "lowest_mixture_of_other_formulas": [{"formula": "TaPt3", "space_group": "P2_1/m", "share_of_atoms": 0.667, "formation_energy_eV_per_atom": -0.769, "structure_is_from": "the Materials Project"}, {"formula": "NiPt", "space_group": "P4/mmm", "share_of_atoms": 0.333, "formation_energy_eV_per_atom": -0.132, "structure_is_from": "the Materials Project"}], "energy_above_that_mixture_meV_per_atom": -3}, "notes_on_the_results": {"notes": ["The relaxed crystal is itself among the listed phases, one built by analogy with a form of NiPt₄Ga.", "Weak moments appear on a coarse mesh of k-points, but not on the finest."]}, "run_times": {"relaxation_and_ground_state": ["The learned potential PET-OMat, first guess at the structure, which DFT may not use (6 atoms): 12 s on 4 vCPUs (AMD EPYC).", "Our DFT code, r²SCAN single point (6 atoms, 120 k-points, spin-polarised): 12 s on 4 vCPUs (AMD EPYC).", "Our DFT code, r²SCAN relaxation, 2 runs (6 atoms, 5 steps): 12 s (972 k-points) and 15 s (400 k-points, spin-polarised) on 16 vCPUs (AMD EPYC).", "Our DFT code, r²SCAN single point, 12 runs (6 atoms): from 10 s (480 k-points, light settings) to 42 s (972 k-points, spin-polarised) on 4 vCPUs (AMD EPYC), summing to 4.4 min.", "Our DFT code, r²SCAN single point, 6 runs (12 atoms, spin-polarised, light settings): from 10 s (240 k-points) to 18 s (300 k-points) on 16 vCPUs (AMD EPYC), summing to 89 s.", "Our DFT code, r²SCAN single point with band energies (6 atoms, 480 k-points, bands at 375 k-points): 7 s on 16 vCPUs (AMD EPYC).", "Our DFT code, r²SCAN single point with density of states (6 atoms, 288 k-points, 2,304-point k-mesh for the density of states): 15 s on 4 vCPUs (AMD EPYC).", "Our DFT code, r²SCAN+SOC single point with density of states (6 atoms, 288 k-points, 2,304-point k-mesh for the density of states): 29 s on 16 vCPUs (AMD EPYC).", "Together these used 61 vCPU-minutes."]}}